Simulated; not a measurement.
{"formula": "Ag3Zn8", "space_group": "C2/m", "property": "plasma frequency and Fermi velocity", "method": {"name": "r²SCAN", "program": "The DFT code and BoltzTraP2 26.3.1", "known_error": "In our tests on 28 metals, its plasma frequencies missed the measured ones by 13% in the median and were mostly too high, most of all in the magnets Fe and FeSn, at 1.7 and 2.6 times the measured."}, "notes": ["BoltzTraP2 interpolated the bands from 7948 irreducible k-points. The sums over the Fermi surface are at 300 K, without spin–orbit coupling. The plasma frequency is Drude's, unscreened. All electrons are taken to have one mean free path λ, which isn't calculated. Correlations that make electrons heavier are left out."], "structure": {"cell": {"a": 8.761, "b": 3.87, "c": 9.947, "beta": 104.67}, "sites": [["Ag", "2a", 0, 0, 0], ["Ag", "4i", 0.0918, 0, 0.6416], ["Zn", "4i", 0.1838, 0, 0.2727], ["Zn", "4i", 0.2733, 0, 0.9113], ["Zn", "4i", 0.3613, 0, 0.5461], ["Zn", "4i", 0.4566, 0, 0.1821]], "relaxed_in": "r²SCAN", "starting_structure": "a calculated one from the Alexandria database"}, "values": {"plasma_frequency_eV": 7.62, "rms_fermi_velocity_1e5_m_per_s": 12.5, "resistivity_times_mean_free_path_1e-16_ohm_m2": 11.5, "lowest_plasma_frequency_eV": 6.56, "highest_plasma_frequency_eV": 8.15, "resistivity_times_mean_free_path_along_best_axis_1e-16_ohm_m2": 10.4, "resistivity_times_mean_free_path_along_worst_axis_1e-16_ohm_m2": 14.2}, "ground_state": {"method": "r²SCAN", "program": "dft", "energy_above_hull_meV_per_atom": 36, "magnetic_order": "none"}, "notes_on_the_results": {"notes": ["The plasma frequency is 8.15 eV at 5° from c, 8.06 along b and 6.56 at 5° from the normal to the bc plane, with a root mean square of 7.62. On their own k-mesh, these sums have 0.21 states per eV and atom at the Fermi level.", "The resistivity times λ is 10.4 × 10⁻¹⁶ Ω m² at 7° from c, 10.7 along b and 14.2 at 7° from the normal to the bc plane, with a harmonic mean of 11.5."]}, "run_times": {"this_property": ["r²SCAN single point with band energies, 23 runs (11 atoms, 300 k-points): from 11 s (bands at 134 k-points) to 31 s (bands at 473 k-points) on 16 vCPUs (AMD EPYC), summing to 8.2 min.", "BoltzTraP2, band interpolation and Boltzmann transport, 4 runs (11 atoms, 7 bands): from 13 s (134 irreducible k-points) to 55 s (2,717 irreducible k-points) on 4 vCPUs (AMD EPYC), summing to 1.7 min.", "BoltzTraP2, band interpolation and Boltzmann transport (11 atoms, 7 bands, 7,948 irreducible k-points): 3.0 min on 32 vCPUs (AMD EPYC).", "Together these used 3.9 vCPU-hours."]}}